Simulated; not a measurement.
{"formula": "ScCoCuGa", "space_group": "F-43m", "property": "orbital make-up of the electronic states", "method": {"name": "r²SCAN, with Löwdin's projections of the states", "program": "our DFT code", "known_error": "In our tests on 61 crystals, our DFT code and VASP agreed within 0.05 eV on a centre and 1 point on a share nine times in ten, but another choice of orbitals often changes a share by 10 to 60% of itself, and typically moves a centre by 0.1 eV, or by 0.3 for an early metal's d and 0.7 for a metal's p."}, "notes": ["Our DFT code projects the states on free atoms' orbitals, made orthogonal by Löwdin's method, and our own script averages over energy, so counts and shares are approximate.", "A shell's centre is the mean energy of the middle 80% of its filled states, over all its element's atoms, and its marks are the means around their 10% and 90% points. Its count includes its share of the bonds, so a formally empty shell has one too.", "Energies are from the Fermi level, and states are counted down to −12 eV, or −17 for Sc 3d, Ga 4s and Ga 4p. A shell may have gaps between its marks, so its centre is a mean and needn't be a level. Weight in a distant band can pull a mark far out, and the centre too.", "Densities of states are of both spins, and are converged to about 5%, except beside narrow peaks and in dips. Those at the Fermi level are averaged over about 0.1 eV, so beside a steep edge they take in its tail.", "The rest of the states lies in shells that aren't named, such as most elements' outer s, or in no orbital, as between the atoms. Most metals' empty p shells aren't projected on, so their neighbours' counts and shares take in part of that weight.", "The d shell of Sc is wide enough to take in part of the neighbours' states, so its weight in the filled states and at the Fermi level can be too high.", "The remaining notes are on the crystal's structure and ground state.", "r²SCAN puts the magnetic metals Cr, Fe and Co too low in energy beside many of their compounds, so one that has been made can seem unstable, most of all where that element is among its competing phases.", "r²SCAN can give a metal moments that are too large, or that the real one lacks, and can choose the wrong order."], "values": {"filled_shells": {"Sc 3d": {"electrons_per_atom": 2.1, "centre_eV": -2.27, "lower_mark_eV": -5.6, "upper_mark_eV": -0.3}, "Co 3d": {"electrons_per_atom": 7.8, "centre_eV": -2.29, "lower_mark_eV": -3.9, "upper_mark_eV": -1.1}, "Cu 3d": {"electrons_per_atom": 9.7, "centre_eV": -3.64, "lower_mark_eV": -4.3, "upper_mark_eV": -2.7}, "Ga 4s": {"electrons_per_atom": 1.2, "centre_eV": -7.21, "lower_mark_eV": -8.8, "upper_mark_eV": -2.9}, "Ga 4p": {"electrons_per_atom": 2.9, "centre_eV": -3.15, "lower_mark_eV": -5.5, "upper_mark_eV": -0.8}}, "states_at_the_fermi_level_per_eV_per_atom": 0.42, "mean_states_per_eV_per_atom_in_ranges_from_the_fermi_level": {"−1.5 to 0 eV": 0.65, "−0.3 to 0 eV": 0.43, "0 to 0.3 eV": 0.36, "0 to 1.5 eV": 0.42}, "shares_at_the_fermi_level_percent": {"Sc 3d": 38, "Co 3d": 22, "Ga 4p": 20, "Cu 3d": 8, "Ga 4s": 1, "the rest": 12}, "states_at_the_fermi_level_per_eV_per_atom_of_its_element": {"Sc 3d": 0.64, "Co 3d": 0.38, "Cu 3d": 0.13, "Ga 4s": 0.017, "Ga 4p": 0.33}}, "structure": {"cell": {"a": 6.107}, "sites": [["Sc", "4a", 0, 0, 0], ["Co", "4c", 0.25, 0.25, 0.25], ["Cu", "4d", 0.75, 0.75, 0.75], ["Ga", "4b", 0.5, 0.5, 0.5]], "relaxed_in": "r²SCAN", "starting_structure": "a calculated one from the Open Quantum Materials Database"}, "ground_state": {"method": "r²SCAN", "program": "our DFT code", "energy_above_hull_meV_per_atom": 72, "magnetic_order": "antiferromagnetic"}, "notes_on_the_results": {"notes": ["Within 1.5 eV of the Fermi level the density of states, per eV and atom and averaged over about 0.1 eV, is highest (1.43) at −1.30 eV. Within 1.5 eV of the Fermi level it is lowest (0.21) at +1.45 eV."]}, "run_times": {"this_property": ["Our DFT code, r²SCAN single point with density of states (8 atoms, 384 k-points, 2,475-point k-mesh for the density of states, spin-polarised): 52 s on 16 vCPUs (AMD EPYC)."]}}